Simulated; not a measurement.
{"what": "the Al 2p, N 1s and O 1s XPS lines at a defect", "defect": "Al in place of Ti", "place": "in the electrode's outer plane at interface 1", "stack": "monoclinic HfO₂(010) between TiN(001) electrodes", "series": ["XPS lines: The electrode's outermost Ti site at interface 1, in a stack of monoclinic HfO₂(010) between TiN(001) electrodes, by what takes it"], "model": "The clean cell has 288 atoms and an area of 107 Å², with sides of 10.6 and 10.7 Å. It repeats the electrode and the oxide with no vacuum, so it's a shorted capacitor with two interfaces, whose outer planes of metal are 21.5 Å apart. The electrode is 5 atomic planes of rock-salt TiN(001). It's strained by +2.5% and −3.0% in the plane, to fit the oxide, which has r²SCAN's lattice. The oxide has its exact formula, with no further oxygen for the electrode. From interface 1 to 2, its planes of 8 cations have 12, 12, 16, 16, 16, 16, 13 and 11 O atoms before, between and after them. The electrode has drawn O outwards, so that the oxide's outer layers are rebuilt and have O vacancies of their own. The learned potential PET-MAD annealed its faces from 2200 K, with springs that kept the electrode whole and the layers from mixing. r²SCAN took the lowest of 3 such stacks, tried 14 local disturbances on it (none of the last round lowered it by over 0.06 eV), and relaxed its atoms and period. It is one model, and a real interface has many structures. ", "method": "XPS binding energies by ΔSCF in VASP 6.6.1, with plane waves to 420 eV and PAW potentials, in the meta-GGA r²SCAN, the meta-GGA LAK and the GGA PBEsol, each self-consistent. A binding energy is the total energy with one core electron taken from one atom, less the ground state's, with the atoms held. The valence electrons relax about the hole. The hole is spherical and has no spin, and the other core electrons are frozen, so there are no multiplets, spin–orbit splittings, satellites or widths. The structures were relaxed beforehand in our DFT code's r²SCAN. The runs have the one k-point (¼, ¼, 0), 0.2 eV of Gaussian smearing and no spin. The electron goes to the Fermi level, so the cell stays neutral. The hole's periodic images are removed by this study's own model of a Gaussian charge between grounded plates, with the oxide's calculated optical permittivity. The metal's electrons screen the hole, partly on its own atom, whose gain is counted in the bands within about 1 eV of the Fermi level. Holes are made only in the metal and within about 5.5 Å of it, since in so small a cell a further one and its images can pull the oxide's conduction band down to the Fermi level. The defect has the lowest form that a search found near its site, from starts that were built by rule or proposed by learned potentials. It's named as it was built, and its bonds show what it became. Only a few of the added and near atoms have a hole. Most near ones were picked for a bond to an added atom or for the largest change of their potential in our DFT code, so they aren't typical. The Fermi level sets its charge. Its own images are removed by that model too, with the static permittivity and a charge that is fitted to the far atoms' levels. The PAW files are Al_GW, Hf_sv_GW, N, O and Ti_sv. Where mixing didn't settle, a run went on by direct minimisation, and any error from FEXCP is that first try's.", "known_errors": "Against measurements, this study's HSE06 values (r²SCAN's at metals) were off on average by 0.32 eV (28.4%) in 55 shifts of atoms at interfaces or defects (with the right sign in 50 of the 51 of 0.3 eV or more), 0.33 eV (12.1%) in 16 shifts between layers (with the right sign in 16 of the 16 of 0.3 eV or more) and 0.42 eV (42% of a typical shift of 1 eV) in 38 lines counted from another element's or from a metal's Fermi level. Our marks are 25% with nine right signs in ten for each of the first two groups, and 0.5 eV for the third. By those, the first misses. Without GeO₂'s values, whose miss led us to change Ge's PAW file, the first group was 0.29 eV (26.6%) off, and the first misses. 49 more measured values have no calculated one. A measured peak's assignment to a bonding is itself often inferred, and some were measured on another shell, as Ga's and Ge's 3d. Of the shifts in the first two groups, O's 12 were 0.50 eV (32.1%) off. As a test of the frozen core, HSE06's shifts between gas molecules were set against all-electron ΔSCF in PySCF: Al 2p was, on average over 2 shifts, 0.15 eV (12%) off; N 1s was, on average over 5 shifts, 0.07 eV (2%) off; O 1s was, on average over 15 shifts, 0.02 eV (1%) off. The oxide's binding energies include this model's interface dipole, and are probably too high: against 18 measurements, such stacks' barriers for electrons in our DFT code's HSE06 were 0.8 eV off on average (25%) with oxidised interfaces and 1.3 eV (42%) with stoichiometric ones, mostly too low. In r²SCAN, in two stacks on Ru, a 4 × 4 mesh of k-points lowered the metal's line by 0.12 to 0.13 eV, which can be most of a metal atom's shift, and six of the oxide's by up to 0.06 eV (6% of a shift of 1 eV). In four stacks, twice the area moved eight of the oxide's lines by −0.07 to +0.12 eV. It raised most those whose hole draws part of an electron into the oxide, as happens where the barrier is low. ", "notes": ["The electrode has drawn O outwards, so that the oxide's outer layers are rebuilt and have O vacancies of their own. "], "conventions": "A shift is positive where the binding energy is higher, and counts from a layer's mean line in the clean stack: N 1s from that of the electrode and O 1s from that of the monoclinic HfO₂(010). A mean line is that of the layer's regular inner atoms, with their mean initial state and the mean screening of up to three of them. In the oxide they are those 3 to 5.5 Å from the metal, which screens them more than it would a thick film, and so unevenly that this zero is uncertain by a few tenths of an eV. A shift's initial-state part is that of the core's Kohn–Sham level in the ground state, and its final-state part is the rest, which comes from how the hole is screened. Each binding energy is calculated as a difference from the same line in a gas, and put on an absolute scale by the measured Al 2p at 79.33 eV in Al(C₅H₇O₂)₃ (as given in Schaaf, Lawrence Berkeley Laboratory preprint LBL-4176, 1975, on an old scale that is probably about 0.2 eV low), N 1s at 405.56 eV in NH₃ (as given in Huang, J. Chem. Theory Comput., 20, 7990, 2024) and O 1s at 539.9 eV in H₂O (as given in Huang, J. Chem. Theory Comput., 20, 7990, 2024). A shift uses no measured value. Bader charges are our DFT code's, in r²SCAN, without the hole. Atoms keep their numbers in the clean stack. A depth counts from the plane that divides two layers, which an interface's own atoms can lie on either side of. Added atoms follow the last. A change is an atom's binding energy with the defect, less its own in the clean stack. Places in Å count from the defect's centre, with z across the layers.", "mean_lines_of_the_clean_stack": [{"line": "N 1s", "layer": "electrode", "inner_atoms": 12, "of_which_a_hole_counts_in_the_mean": 1, "shift_eV": "the zero", "N 1s binding energy from the Fermi level, eV": {"r²SCAN": 397.03, "LAK": 396.97, "PBEsol": 397.26}, "standard_deviation_of_their_initial_state_shifts_in_PBEsol_eV": 0.03}, {"line": "O 1s", "layer": "monoclinic HfO₂(010)", "inner_atoms": 25, "of_which_a_hole_counts_in_the_mean": 3, "shift_eV": "the zero", "O 1s binding energy from the Fermi level, eV": {"r²SCAN": 531.34, "LAK": 531.37, "PBEsol": 531.31}, "standard_deviation_of_their_initial_state_shifts_in_PBEsol_eV": 0.31, "part of the line that is screening by the other layers, in the continuum model, eV": -0.27}], "the_same_atoms_in_the_clean_stack": [{"atom": "N81", "place": "2.1 Å into the electrode from the electrode's outer plane at interface 1", "bonds_angstrom": {"Ti93": 2.086, "Ti87": 2.086, "Ti86": 2.101, "Ti94": 2.102, "Ti65": 2.181, "Ti113": 2.229}, "bader_charge": -1.82, "N 1s shift, eV": {"r²SCAN": 0.03, "LAK": 0.02, "PBEsol": 0.03}, "parts_of_PBEsol's_shift_eV": {"initial_state": 0.02, "final_state": 0.01}, "N 1s binding energy from the Fermi level, eV": {"r²SCAN": 397.06, "LAK": 396.99, "PBEsol": 397.29}}, {"atom": "O123", "place": "2.2 Å into the monoclinic HfO₂(010) from the electrode's outer plane at interface 1", "bonds_angstrom": {"Ti113": 2.05, "Hf129": 2.053, "Hf136": 2.162}, "bond_angles_degrees": [104, 111, 118], "bader_charge": -1.32, "O 1s shift, eV": {"r²SCAN": -1.01, "LAK": -1.01, "PBEsol": -0.96}, "parts_of_PBEsol's_shift_eV": {"initial_state": -0.64, "final_state": -0.32}, "O 1s binding energy from the Fermi level, eV": {"r²SCAN": 530.33, "LAK": 530.35, "PBEsol": 530.36}, "its_gain_of_electrons_with_the_hole_in_r²SCAN": -0.01}], "with_the_defect": [{"place": "0.4 Å outside the electrode's outer plane at interface 1", "new_bonds_angstrom": {"N101–Al289": 2.12, "N102–Al289": 2.04, "N108–Al289": 2.08, "N109–Al289": 2.03, "O123–Al289": 1.84}, "atoms_with_a_hole": [{"atom": "Al289", "which": "added", "place": "0.4 Å outside the electrode's outer plane at interface 1", "bonds_angstrom": {"O123": 1.839, "N109": 2.028, "N102": 2.043, "N108": 2.081, "N101": 2.122}, "bader_charge": 2.54, "Al 2p binding energy from the Fermi level, eV": {"r²SCAN": 74.74, "LAK": 74.8, "PBEsol": 74.63}}, {"atom": "N81", "which": "2.5 Å from the defect's centre", "place": "2.1 Å into the electrode from the electrode's outer plane at interface 1", "bonds_angstrom": {"Ti87": 2.062, "Ti93": 2.064, "Ti86": 2.079, "Ti94": 2.082, "Ti65": 2.153}, "bader_charge": -1.8, "N 1s shift, eV": {"r²SCAN": -0.28, "LAK": -0.31, "PBEsol": -0.27}, "parts_of_PBEsol's_shift_eV": {"initial_state": -0.27, "final_state": 0.0}, "N 1s binding energy from the Fermi level, eV": {"r²SCAN": 396.75, "LAK": 396.66, "PBEsol": 396.99}, "change_eV": {"r²SCAN": -0.31, "LAK": -0.33, "PBEsol": -0.29}, "parts_of_PBEsol's_change_eV": {"initial_state": -0.29, "final_state": 0.0}}, {"atom": "O123", "which": "bonded to the added Al", "place": "2.2 Å into the monoclinic HfO₂(010) from the electrode's outer plane at interface 1", "bonds_angstrom": {"Al289": 1.839, "Hf129": 2.071, "Hf136": 2.185}, "bond_angles_degrees": [103, 111, 118], "bader_charge": -1.47, "O 1s shift, eV": {"r²SCAN": -0.62, "LAK": -0.62, "PBEsol": -0.6}, "parts_of_PBEsol's_shift_eV": {"initial_state": -0.69, "final_state": 0.09}, "O 1s binding energy from the Fermi level, eV": {"r²SCAN": 530.72, "LAK": 530.75, "PBEsol": 530.72}, "its_gain_of_electrons_with_the_hole_in_r²SCAN": 0.0, "change_eV": {"r²SCAN": 0.39, "LAK": 0.39, "PBEsol": 0.36}, "parts_of_PBEsol's_change_eV": {"initial_state": -0.05, "final_state": 0.41}}], "near_atoms_angstrom": {"Al289": [0.0, 0.0, 0.0], "O123": [-0.31, 0.21, 1.8], "N109": [-0.24, -1.98, -0.39], "N102": [-1.96, 0.43, -0.37], "N108": [2.02, -0.33, -0.38], "N101": [0.35, 2.07, -0.27], "N81": [0.06, 0.07, -2.52], "Ti114": [-2.33, -1.6, -0.46], "Ti112": [2.35, 1.64, -0.43], "Ti120": [1.83, -2.32, -0.43], "Ti105": [-1.67, 2.56, -0.44], "Ti87": [-1.97, 0.46, -2.5], "Ti94": [-0.24, -1.99, -2.51], "Hf129": [0.15, 2.13, 2.42], "Ti93": [2.08, -0.34, -2.5], "Ti86": [0.37, 2.12, -2.49], "O128": [-2.37, -1.78, 1.61]}, "PBEsol's initial-state changes of the near atoms' lines, with no hole, eV": {"O123 1s": -0.05, "N109 1s": -0.26, "N102 1s": -0.24, "N108 1s": -0.2, "N101 1s": -0.2, "N81 1s": -0.29, "Ti114 2p": 0.09, "Ti112 2p": 0.09, "Ti120 2p": 0.05, "Ti105 2p": -0.01, "Ti87 2p": 0.03, "Ti94 2p": 0.04, "Hf129 4f": 0.02, "Ti93 2p": 0.02, "Ti86 2p": 0.02, "O128 1s": 0.01}}], "agreement_of_the_functionals_on_the_changes": {"margin": 0.1, "all methods": {"on_each_atom's_sign": {"agree": 2, "disagree": 0}, "on_each_pair's_order": {"agree": 1, "disagree": 0}}, "LAK against r²SCAN": {"on_each_atom's_sign": {"agree": 2, "disagree": 0}, "on_each_pair's_order": {"agree": 1, "disagree": 0}, "mean_difference": -0.01, "mean_absolute_difference_as_percent_of_the_mean_size": 2.9, "mean_absolute_difference_in_changes_between_atoms_as_percent_of_their_mean_size": 2.9}, "PBEsol against r²SCAN": {"on_each_atom's_sign": {"agree": 2, "disagree": 0}, "on_each_pair's_order": {"agree": 1, "disagree": 0}, "mean_difference": -0.005, "mean_absolute_difference_as_percent_of_the_mean_size": 7.1, "mean_absolute_difference_in_changes_between_atoms_as_percent_of_their_mean_size": 7.1}}, "median minutes for one hole on 32 CPUs, with each functional starting from the last one's orbitals": {"PBEsol": 12.0, "r²SCAN": 10.1, "LAK": 14.0}, "run_times": ["single points of the ground state in VASP, in PBEsol, then r²SCAN, then LAK, 2 runs (288 atoms): 3,321 to 6,211 s each on 32 vCPUs (AMD EPYC).", "single points with a core hole in VASP, in PBEsol, then r²SCAN, then LAK, 9 runs (288 atoms): 1,656 to 18,322 s each on 32 vCPUs (AMD EPYC, Intel Xeon)."]}